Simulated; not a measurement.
{"formula": "MgWTe3O12", "space_group": "P2", "property": "electric field gradients and quadrupole couplings", "method": {"name": "r²SCAN", "program": "dft", "known_error": "In our tests on 74 crystals, 83 quadrupole couplings of various elements lay typically 10% from the measured ones, and within 25% four times in five, though small ones can be far off."}, "notes": ["The gradients are for atoms at rest. Vzz is the tensor's principal value of largest size. A coupling is the size of eQVzz/h, for the isotope's tabulated quadrupole moment Q (Stone, IAEA, INDC(NDS)-0833, 2021). A site's number counts its element's sites in the structure's order.", "Spin–orbit coupling is left out, which can move the gradients at and beside W and Te. In our tests it moved some heavy elements' by next to nothing, and Bi's in Bi₂Se₃ by over half.", "We haven't compared a gradient at W with measurement, so the known error doesn't cover it.", "The remaining notes are on the crystal's structure and ground state.", "The gap in r²SCAN is typically 20 to 30% too narrow, by our tests."], "caution": "Some of these results are doubtful; see the notes after them.", "values": {"sites": {"Mg": {"Vzz_1e21_V_per_m2": -1.35, "asymmetry": 0.82, "Vzz_axis": "at 83° to its shortest bond (to O)", "isotope": "25Mg", "quadrupole_coupling_size_MHz": 6.51, "highest_NQR_line_MHz": 1.78}, "W": {"Vzz_1e21_V_per_m2": -18.2, "asymmetry": 0.01}, "Te1": {"Vzz_1e21_V_per_m2": -8.44, "asymmetry": 0.23}, "Te2": {"Vzz_1e21_V_per_m2": 12.2, "asymmetry": 0.12}, "Te3": {"Vzz_1e21_V_per_m2": -24.1, "asymmetry": 0.21}, "O1": {"Vzz_1e21_V_per_m2": 13.0, "asymmetry": 0.93, "isotope": "17O", "quadrupole_coupling_size_MHz": 8.02, "highest_NQR_line_MHz": 2.15}, "O2": {"Vzz_1e21_V_per_m2": 12.6, "asymmetry": 0.51, "isotope": "17O", "quadrupole_coupling_size_MHz": 7.83, "highest_NQR_line_MHz": 2.25}, "O3": {"Vzz_1e21_V_per_m2": 11.7, "asymmetry": 0.89, "isotope": "17O", "quadrupole_coupling_size_MHz": 7.24, "highest_NQR_line_MHz": 1.95}, "O4": {"Vzz_1e21_V_per_m2": 12.1, "asymmetry": 0.19, "isotope": "17O", "quadrupole_coupling_size_MHz": 7.52, "highest_NQR_line_MHz": 2.24}, "O5": {"Vzz_1e21_V_per_m2": -4.59, "asymmetry": 0.77, "isotope": "17O", "quadrupole_coupling_size_MHz": 2.84, "highest_NQR_line_MHz": 0.781}, "O6": {"Vzz_1e21_V_per_m2": 6.6, "asymmetry": 0.48, "isotope": "17O", "quadrupole_coupling_size_MHz": 4.09, "highest_NQR_line_MHz": 1.18}}}, "structure": {"cell": {"a": 5.155, "b": 8.634, "c": 5.193, "beta": 92.36}, "sites": [["Mg", "1a", 0, -0.0049, 0], ["W", "1c", 0.5, 0.6981, 0], ["Te", "1a", 0, 0.3967, 0], ["Te", "1b", 0, 0.2139, 0.5], ["Te", "1d", 0.5, 0.8968, 0.5], ["O", "2e", 0.1889, 0.3797, 0.6889], ["O", "2e", 0.1889, 0.0603, 0.6823], ["O", "2e", 0.2059, 0.2313, 0.1878], ["O", "2e", 0.2538, 0.5462, 0.1042], ["O", "2e", 0.2803, 0.8558, 0.1512], ["O", "2e", 0.3141, 0.731, 0.6826]], "relaxed_in": "r²SCAN", "starting_structure": "a calculated one from the Materials Project"}, "ground_state": {"method": "r²SCAN", "program": "dft", "energy_above_hull_meV_per_atom": 123, "magnetic_order": "none"}, "notes_on_the_results": {"notes": ["Where the asymmetry is near 1, Vzz's sign and axis say little.", "The remaining notes are on the crystal's structure and ground state.", "Another structure of this formula, one from the Materials Project in space group P2 too but with its atoms arranged differently, lies 11 meV per atom below the crystal."]}, "run_times": {"this_property": ["r²SCAN single point with electric field gradients (17 atoms, 168 k-points): 12 s on 16 vCPUs (AMD EPYC)."]}}